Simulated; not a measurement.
{"step": "Ir(MeCp)(chd)* → Ir(cyclo[C(CH2)CHCHCHCH])(chd)* + H*", "abbreviations": {"MeCp": "methylcyclopentadienyl, C6H7", "chd": "1,3-cyclohexadiene, C6H8"}, "face": "Ir(111)", "about": "Part of a network of reactions for the thermal atomic layer deposition of Ir on itself. The slab was cut from the crystal at rev-vdW-DF2's lattice (a = 3.859 Å), and is 11.1 Å thick, with its lowest 67% of atoms held. In rev-vdW-DF2's tests of this slab with Cl, CO and an adatom, a finer k-mesh than the energies' moved an energy of adsorption by up to 0.02 eV (1.0%), a wider cell (where the site was the same) by 0.05 eV (2.3%), and more held layers by 0.06 eV (2.9%), where the percentages are of those energies' mean size.", "method": "Plane-wave PAW DFT in our DFT code. rev-vdW-DF2 made the structures and vibrations, from starts that learned potentials proposed, and r²SCAN+rVV10, optB88-vdW and RPBE are single points on those structures. optB88-vdW is close kin to rev-vdW-DF2, so their agreement shows little, and RPBE has no dispersion, so it binds large fragments too weakly. A star marks what is adsorbed. Each fragment is alone in its cell on a clean face, where a film that grows is crowded and rough. Energies are electronic, with no zero-point energy unless they say so. The slab is Ir150, with its lowest 100 atoms held, in a cell of 1.61 nm² by 32.5 Å, with a dipole correction. Its k-mesh is 2×2 shifted for structures and 3×3 shifted for energies, which are extrapolated from a Gaussian smearing of 0.2 eV. Each energy had a search for lower electronic states. rev-vdW-DF2's also tested for a magnet, and the other methods have spin only where it found one. Wavenumbers are with the slab held still, so by the reduced mass the stretch of a bond to one of its atoms is too low, by up to about half where that atom is much the lighter. Reactants and products are each at their lowest found, and apart, from runs that aren't among those timed here. For a metal complex that any cycle doses, a whole silane, H2, O2, O3 and N2O, that is only among the forms in which it lands from the gas. Free molecules and solids were relaxed in rev-vdW-DF2 too, in cells and meshes of their own, and each method has one cutoff for them and the slab. Atoms count as bonded within 1.22 times the sum of their covalent radii plus 0.1 Å, and hollows of different stacking aren't told apart.", "search": "The learned potential PET-MAD began 18 scans and 40 guesses with the bonds half made, and refined the lowest, which it also tried at 24 other places. Another learned potential climbed from 32 copies of the lowest tops. DFT tried 4 of the lowest paths, and a lower one may exist. Moves between sites and conformers are taken to be faster than the step. One calculator jumped between all these structures, which is the likely cause of any warning on its trajectory's energy.", "known_errors": ["Against 15 barriers of small molecules on Ru, Rh, Ir and NiAl, derived from measurements (three are those of functionals that match molecular beams, one of them RPBE), the mean absolute error was 0.41 eV (46% of the mean size) in rev-vdW-DF2, 0.50 (55%) in r²SCAN+rVV10, 0.35 (39%) in optB88-vdW and 0.16 (18%) in RPBE. On average rev-vdW-DF2 put the 7 from the gas 0.56 eV (77%) too low, the 5 splittings on the surface 0.29 eV (31%) too low and the 3 recombinations 0.28 eV (22%) too high. In rev-vdW-DF2, 29 differences between them of over 0.2 eV (0.87 on average) were 58% off, and 86% had the right sign. So rev-vdW-DF2 missed our pass mark (0.2 eV and 25%, with differences under 50% off and 85% right in sign). RPBE met it. Trends between faces are barely tested. No measured case had a halogen, a precursor or a large ligand, or was on Mo or a silicide.", "In all 26 whole reactions that were checked against tabulated enthalpies (of metal halides, carbonyls and RuO₄), all four methods put the way from the gaseous precursor to the film too far uphill, by a mean 1.6 to 1.9 eV a molecule (47% to 57% of the mean size). Their spread doesn't show this error, and how it's shared among the steps is unknown.", "A random 162 steps were searched again on PET-MAD alone, about three times as hard and from another seed. In rev-vdW-DF2 its top was over 0.1 eV lower (about 14% of a typical barrier) in 24, and that much higher in 11. Only 10 of the lower ones were converged saddles that lead to the products, and those were at most 0.5 eV lower.", "As a test of the program alone, VASP made r²SCAN+rVV10 single points on the same structures for 1099 steps of smaller fragments without spin. Its barriers differed from our DFT code's by a mean 0.004 eV (0.6% of their mean size), and by at most 0.03."], "outcome": "The top is a saddle that was converged on DFT's forces, with a negative curvature along its mode. DFT relaxations from its two sides gave the structures before and after it. Those could stop at 0.05 eV/Å, so either may be a shelf and no true minimum.", "top_above_the_reactants_eV": {"rev-vdW-DF2": 0.6, "r²SCAN+rVV10": 0.62, "optB88-vdW": 0.71, "RPBE": 0.58, "range": "0.13 eV, 21% of their mean size (0.11 eV without RPBE)"}, "top_above_the_free_molecule_eV": {"rev-vdW-DF2": -0.58, "r²SCAN+rVV10": -0.95, "optB88-vdW": -0.55, "RPBE": 1.11, "range": "2.06 eV, 258% of their mean size (0.40 eV without RPBE)", "signs": "differ, but only by RPBE's"}, "reaction_energy_eV": {"rev-vdW-DF2": -2.82, "r²SCAN+rVV10": -3.1, "optB88-vdW": -2.63, "RPBE": -1.71, "range": "1.39 eV, 54% of their mean size (0.47 eV without RPBE)", "signs": "agree"}, "rates": {"about": "By transition-state theory, at kT/h over the highest in free energy of the top and the two sides, with no tunnelling, diffusion or count of equivalent paths. Where two fragments meet, a constant is per site, and is to be multiplied by both coverages. The adsorbate's atoms vibrate harmonically on a rigid slab, with imaginary modes and those under 50 cm⁻¹ raised to that, which understates the entropy of what is loosely bound.", "°C": [200, 300, 400], "forward": {"rev-vdW-DF2_zero_point_change_to_the_top_eV": -0.09, "rev-vdW-DF2_prefactor_over_the_top_at_300_°C_per_s": "1.8e+13", "log10_rate_constant_per_s": {"rev-vdW-DF2": [7.7, 8.8, 9.5], "r²SCAN+rVV10": [7.5, 8.6, 9.3], "optB88-vdW": [6.5, 7.8, 8.7], "RPBE": [8.0, 9.0, 9.7], "range": [1.5, 1.2, 1.0], "range_without_RPBE": [1.2, 1.0, 0.8]}}, "backward": {"rev-vdW-DF2_zero_point_change_to_the_top_eV": -0.03, "rev-vdW-DF2_prefactor_over_the_top_at_300_°C_per_s": "3.0e+14", "log10_rate_constant_per_s": {"rev-vdW-DF2": [-21.8, -15.4, -10.9], "r²SCAN+rVV10": [-25.0, -18.0, -13.1], "optB88-vdW": [-20.8, -14.6, -10.2], "RPBE": [-9.7, -5.4, -2.4], "range": [15.3, 12.6, 10.7], "range_without_RPBE": [4.2, 3.4, 2.9]}}, "from_the_gas": {"about": "Of an ideal gas that is trapped at every collision, and then either leaves or takes this step, on 15 sites a nm².", "collisions_per_site_and_s_at_10_Pa": [4300.0, 3900.0, 3600.0], "log10_chance_per_collision": {"rev-vdW-DF2": [0.0, -0.1, -0.3], "r²SCAN+rVV10": [0.0, 0.0, 0.0], "optB88-vdW": [0.0, -0.1, -0.5], "RPBE": [-16.2, -14.2, -12.7], "range": [16.2, 14.2, 12.7], "range_without_RPBE": [0.0, 0.1, 0.5]}}}, "in_rev-vdW-DF2": {"apart": {"Ir(MeCp)(chd)*": "C to 1 Ir", "Ir(cyclo[C(CH2)CHCHCHCH])(chd)*": "Ir to 3 Ir; C to 1 Ir (×4)", "H*": "H to 1 Ir"}, "along_the_path": {"before": {"eV_against_the_top_on_the_structures_mesh": -0.43, "parting_C2–H3_Å": 1.12, "bonded": "C to 1 Ir"}, "top": {"eV_against_the_top_on_the_structures_mesh": 0.0, "parting_C2–H3_Å": 1.44, "bonded": "C to 1 Ir (×2); H to 1 Ir"}, "after": {"eV_against_the_top_on_the_structures_mesh": -0.83, "parting_C2–H3_Å": 3.46, "bonded": "C to 1 Ir (×2); H to 3 Ir"}}, "at_the_top": {"bonds_to_the_slab_Å": {"C2–Ir(s)": [2.34], "H3–Ir(s)": [1.69], "C13–Ir(s)": [2.34]}, "own_bonds_Å": {"Ir1–C6": 2.28, "C2–C6": 1.47, "Ir1–C7": 2.2, "C6–C7": 1.44, "Ir1–C9": 2.21, "C7–C9": 1.45, "Ir1–C11": 2.22, "C9–C11": 1.43, "Ir1–C13": 2.42, "C6–C13": 1.47, "C11–C13": 1.47, "Ir1–C15": 2.12, "Ir1–C17": 2.14, "C15–C17": 1.44, "Ir1–C19": 2.17, "C17–C19": 1.44, "C19–C21": 1.52, "C21–C24": 1.54, "Ir1–C27": 2.12, "C15–C27": 1.45, "C24–C27": 1.52}, "bader_charge_e": 0.31, "bader_charges_e": {"Ir1": 0.49, "C2": -0.1, "C6": -0.06, "C7": -0.12, "C9": -0.09, "C11": -0.11, "C13": -0.14, "C15": -0.11, "C17": -0.1, "C19": -0.08, "C21": 0.06, "C24": 0.06, "C27": -0.06}, "work_function_eV": {"clean": 5.75, "with_it": 4.22}, "d_band_centre_of_the_bonded_atoms_when_clean_eV": -2.13, "largest_move_of_a_slab_atom_Å": 0.12, "wavenumbers_cm-1": "787i 27 30 50 57 62 64 102 123 136 159 242 266 308 318 358 371 375 411 437 461 512 513 575 579 616 651 758 785 789 813 820 826 836 846 853 868 872 891 896 934 976 994 998 1009 1010 1022 1044 1048 1095 1108 1125 1167 1185 1211 1225 1240 1295 1299 1314 1337 1348 1380 1392 1395 1410 1429 1434 1449 1822 2905 2920 2946 2964 2984 3035 3047 3048 3052 3080 3094 3128 3131 3149", "structure_Å": "Ir1 0.00 0.00 4.68; C2 0.54 -2.42 2.45; H3 1.52 -2.83 1.48; H4 -0.38 -2.99 2.57; H5 1.31 -2.86 3.11; C6 0.41 -0.97 2.66; C7 1.46 -0.06 3.03; H8 2.51 -0.32 3.18; C9 0.90 1.27 3.12; H10 1.46 2.19 3.32; C11 -0.49 1.18 2.86; H12 -1.20 2.00 2.86; C13 -0.80 -0.19 2.41; H14 -1.79 -0.62 2.50; C15 0.09 -1.25 6.40; H16 0.23 -2.33 6.32; C17 -1.21 -0.65 6.33; H18 -2.11 -1.24 6.14; C19 -1.19 0.79 6.31; H20 -2.14 1.28 6.04; C21 -0.31 1.56 7.26; H22 -0.23 2.61 6.92; H23 -0.78 1.60 8.26; C24 1.09 0.92 7.34; H25 1.87 1.64 7.05; H26 1.33 0.61 8.38; C27 1.17 -0.29 6.43; H28 2.17 -0.69 6.27; Ir(s) 0.56 -2.56 0.12; Ir(s) -0.82 -0.17 0.07"}}, "notes": ["Ir(MeCp)(chd)* is taken as it lands from the gas, with no full bond from its Ir to the slab. A form with one may be much lower, and may be the one in which it lands on another face.", "Whatever has over nine atoms other than H is in a wider cell than the rest. Each energy is taken against its own cell's clean slab.", "In RPBE the reactant lies above the free molecule at this structure, so that method's rates here mean little."], "doubts": ["Some of these results are doubtful; see the notes after them."], "notes_on_the_results": {"doubts": ["Ir(cyclo[C(CH2)CHCHCHCH])(chd)* has a ring that lies on the slab, and holds its Ir by only one carbon, so it's well on the way to splitting."]}, "run_times": ["a search for a fragment's poses with the learned potential PET-MAD (178 atoms): 1,003 s on 16 vCPUs (AMD EPYC).", "a search for a step's saddles with the learned potential PET-MAD (178 atoms): 1,035 s on 16 vCPUs (AMD EPYC).", "rev-vdW-DF2 search for a saddle and its ends in our DFT code, with the learned potential PET-MAD choosing the steps, 2 runs (178 atoms): 3,004 to 6,512 s each on 16 vCPUs (AMD EPYC).", "rev-vdW-DF2 relaxation of a slab in our DFT code (150 atoms): 177 s on 16 vCPUs (AMD EPYC).", "a run of our DFT code that needed more memory, 2 runs (150 to 178 atoms): 257 to 332 s each on 16 vCPUs (AMD EPYC).", "rev-vdW-DF2 single point on a slab in our DFT code, with a search for lower electronic states, 2 runs (150 to 178 atoms): 979 to 1,128 s each on 32 vCPUs (AMD EPYC).", "r²SCAN+rVV10 single point on a slab in our DFT code, with a search for lower electronic states, 2 runs (150 to 178 atoms): 796 to 1,190 s each on 16 vCPUs (AMD EPYC).", "optB88-vdW single point on a slab in our DFT code, with a search for lower electronic states, 2 runs (150 to 178 atoms): 234 to 400 s each on 16 vCPUs (AMD EPYC).", "RPBE single point on a slab in our DFT code, with a search for lower electronic states, 2 runs (150 to 178 atoms): 158 to 307 s each on 16 vCPUs (AMD EPYC).", "rev-vdW-DF2 single point on a slab in our DFT code, with a search for lower electronic states (150 atoms): 92 s on 16 vCPUs (AMD EPYC).", "searches for saddles and their ends with a learned potential, and not DFT (178 atoms): 27 s on one shared H100.", "rev-vdW-DF2 force constants of an adsorbate by finite differences in our DFT code, 5 runs (178 atoms): 2,192 to 3,211 s each on 16 vCPUs (AMD EPYC)."]}